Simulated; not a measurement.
{"formula": "Fe2NbV3(PO4)6", "space_group": "P1", "property": "surface energy and band edges", "of": {"face": "(1 1 2)", "terminations": ["half a plane of O, with NbVO2 at 0.32 Å beneath it as cut", "half a plane of O, with V2O2 at 0.30 Å beneath it as cut"]}, "method": {"name": "r²SCAN+U (U = 2.5 eV on Fe and 1 eV on V) on a slab", "program": "dft"}, "notes": ["The cut leaves half of one plane on each side, and a face that ends in a whole plane can have very different values.", "The slab's two sides differ, so its energy and stress are their means, and any pair of numbers is in the order of the terminations.", "In the slab's middle, the orbitals that have a U started from the crystal's own filling. Near its faces they went on from a thinner slab's, which had started from that too. The free atoms were slightly shaken. The outer ions' other fillings weren't searched, and one may lie lower.", "The slab is bare and stoichiometric. A learned potential (PET-OMat) chose its cut and starting positions, from which r²SCAN+U relaxed it, with its middle held.", "The remaining notes are on the crystal's structure and ground state.", "In our tests on oxides, the gap in r²SCAN with a U missed measured ones by 0.5 eV on average, and was about as often too wide as too narrow.", "r²SCAN+U can choose the wrong magnetic order, or give one to a crystal that really has none.", "With a U, an order of the d orbitals can distort a crystal far more than it really does."], "caution": "Some of these results are doubtful; see the notes after them.", "values": {"mean_surface_energy_J_per_m2": null, "ionisation_energy_eV": null, "electron_affinity_eV": null}, "structure": {"cell": {"a": 8.447, "b": 8.586, "c": 8.601, "alpha": 60.08, "beta": 60.72, "gamma": 60.69}, "sites": [["Fe", "1a", 0, 0, 0], ["Fe", "1a", 0.4983, 0.5027, 0.5057], ["Nb", "1a", 0.3556, 0.3556, 0.3559], ["V", "1a", 0.1398, 0.1383, 0.1421], ["V", "1a", 0.6429, 0.6419, 0.6413], ["V", "1a", 0.8555, 0.8595, 0.8584], ["P", "1a", 0.0395, 0.7512, 0.461], ["P", "1a", 0.2445, 0.5429, 0.9509], ["P", "1a", 0.4546, 0.035, 0.7543], ["P", "1a", 0.5444, 0.9532, 0.2474], ["P", "1a", 0.7533, 0.459, 0.037], ["P", "1a", 0.9463, 0.2458, 0.5417], ["O", "1a", 0.0086, 0.8038, 0.6182], ["O", "1a", 0.0551, 0.9103, 0.2654], ["O", "1a", 0.0869, 0.736, 0.9463], ["O", "1a", 0.1105, 0.3178, 0.4909], ["O", "1a", 0.1835, 0.3842, 0.9949], ["O", "1a", 0.2433, 0.589, 0.4359], ["O", "1a", 0.2562, 0.0525, 0.9105], ["O", "1a", 0.3149, 0.491, 0.115], ["O", "1a", 0.3877, 0.9981, 0.1803], ["O", "1a", 0.4072, 0.5624, 0.7601], ["O", "1a", 0.4331, 0.2359, 0.5904], ["O", "1a", 0.4912, 0.1156, 0.3171], ["O", "1a", 0.4988, 0.8866, 0.6819], ["O", "1a", 0.5572, 0.7625, 0.4111], ["O", "1a", 0.5897, 0.4332, 0.2373], ["O", "1a", 0.6104, 0.0062, 0.8149], ["O", "1a", 0.6812, 0.4989, 0.887], ["O", "1a", 0.7402, 0.9496, 0.0918], ["O", "1a", 0.7523, 0.4068, 0.5594], ["O", "1a", 0.8078, 0.6166, 0.0086], ["O", "1a", 0.8906, 0.6757, 0.4991], ["O", "1a", 0.9104, 0.2627, 0.0573], ["O", "1a", 0.9443, 0.0877, 0.7354], ["O", "1a", 0.9919, 0.1842, 0.3858]], "relaxed_in": "r²SCAN+U (U = 2.5 eV on Fe and 1 eV on V)", "starting_structure": "a calculated one from the Materials Project", "slab": {"atoms": 180, "thickness_A": 21.5, "surface_cell": {"a": 8.61, "b": 12.05, "gamma": 89.4}}}, "ground_state": {"method": "r²SCAN+U", "program": "dft", "energy_above_hull_meV_per_atom": 24, "magnetic_order": "ferrimagnetic", "kind_of_order_is_decided_in_this_method": false}, "notes_on_the_results": {"notes": ["The slab, or the cell that it's set against, may not have kept the crystal's state of spins and orbitals, since the slab has under a quarter of that cell's gap. So its figures are unreliable, and none is given as a value.", "The cut breaks 5.8 V–O (2.00 to 2.11 Å), 3.9 Fe–O (2.17 to 2.34 Å) and 1.9 Nb–O (2.03 to 2.06 Å) bonds per nm², for the two new faces together.", "The remaining notes are on the crystal's structure and ground state.", "The crystal's relaxation began in space group R3 with 36 atoms in the primitive cell, and didn't keep that symmetry.", "The magnetic order is undecided, since the lowest states are too close to rank with confidence."], "on_the_method": {"known_error": "None applies, since it gives no value."}}, "run_times": {"this_property": ["The learned potential PET-OMat, first guess at the structure, which DFT may not use (36 atoms): 26 s on 4 vCPUs (AMD EPYC).", "The learned potential PET-OMat, screening and relaxations of candidate slabs, 5 runs: from 13 s (at most 96 atoms) to 16 min (at most 200 atoms, 9 faces) on 16 vCPUs (AMD EPYC), summing to 34 min.", "r²SCAN+U single point, 18 runs (spin-polarised): from 62 s (36 atoms, 36 k-points) to 70 min (108 atoms, 49 k-points, cell with vacuum) on 16 vCPUs, summing to 4.3 h.", "r²SCAN+U single point, 3 runs (180 atoms, 35 k-points, spin-polarised, cell with vacuum): 21 to 81 min each on 32 vCPUs (Intel Xeon), summing to 2.7 h.", "r²SCAN+U relaxation in a fixed cell, 11 runs (spin-polarised): from 2.3 min (36 atoms, 36 k-points, 6 steps) to 31 min (108 atoms, 25 k-points, cell with vacuum, 5 steps) on 16 vCPUs, summing to 2.2 h.", "r²SCAN+U relaxation in a fixed cell, 2 runs (spin-polarised): 20 min (36 atoms, 560 k-points, 8 steps) and 95 min (180 atoms, 15 k-points, cell with vacuum, 12 steps) on 32 vCPUs (Intel Xeon).", "r²SCAN+U single point with band energies, 2 runs (spin-polarised): 53 s (36 atoms, 3×3×3 k-mesh, bands at 1 k-point) and 11 min (108 atoms, 49 k-points, bands at 20 k-points, cell with vacuum) on 16 vCPUs.", "r²SCAN+U single point with band energies (180 atoms, 35 k-points, bands at 17 k-points, spin-polarised, cell with vacuum): 42 min on 32 vCPUs (Intel Xeon).", "HSE06 single point with band energies (36 atoms, 3×3×3 k-mesh, bands at 5 k-points, spin-polarised): 6.9 min on 32 vCPUs (Intel Xeon).", "HSE06 single point, with its SCF unconverged (72 atoms, 9 k-points, spin-polarised, cell with vacuum): 14 min on 32 vCPUs (Intel Xeon).", "HSE06 single point (72 atoms, 9 k-points, spin-polarised, cell with vacuum): 7.9 h on 32 vCPUs (Intel Xeon).", "Together these used 551 vCPU-hours.", "These runs were for 4 cuts of its faces together."]}}